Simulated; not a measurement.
{"formula": "Nb3Al2N", "space_group": "P4_132", "property": "vacancy", "of": {"defect": "Nb vacancy", "charge": 0}, "method": {"name": "r²SCAN supercell, relaxed in a fixed cell", "program": "dft", "known_error": "In 25 pure metals the vacancy's energy was 0.3 eV from the measured one on average and up to 1.1 eV off; no alloy or metallic compound was checked, and of magnetic compounds only two oxides, whose O vacancies were 0.3 and 0.9 eV too high."}, "notes": ["It is in a supercell of 48 atoms that repeats every 9.9 Å.", "In the compound the chemical potential of Nb is at most its element's, and wherever it is lower, the vacancy costs less by as much."], "values": {"formation_energy_with_its_atom_put_in_its_element_eV": 2.95, "the_same_with_no_atom_moved_eV": 3.19, "element_as": "bcc Nb (space group Im-3m)", "change_of_net_moment_muB": 0.0}, "structure": {"cell": {"a": 7.036}, "sites": [["Nb", "12d", 0.125, 0.2051, 0.4551], ["Al", "8c", 0.0716, 0.0716, 0.0716], ["N", "4a", 0.375, 0.375, 0.375]], "relaxed_in": "r²SCAN", "starting_structure": "a calculated one from the Materials Project"}, "ground_state": {"method": "r²SCAN", "program": "dft", "energy_above_hull_meV_per_atom": 0, "magnetic_order": "none"}, "notes_on_the_results": {"notes": ["Relaxing moves the nearest atoms: 2 N by 0.07 Å outwards.", "A learned potential (PET-OMat) gave DFT its first guess, and found no other low minimum by pushing the atoms around this vacancy."]}, "run_times": {"this_property": ["The learned potential PET-OMat, relaxations of a supercell with a vacancy (47 atoms, 1 defect position): 31 s on 16 vCPUs (Intel Xeon).", "r²SCAN relaxation in a fixed cell, 2 runs (3×3×3 k-mesh): 24 s (48 atoms, 4 steps) and 28 s (47 atoms, 5 steps) on 16 vCPUs (AMD EPYC).", "r²SCAN single point, 5 runs: from 14 s (24 atoms, 432 k-points) to 80 s (47 atoms, 6×6×6 k-mesh) on 16 vCPUs (AMD EPYC), summing to 3.0 min.", "r²SCAN single point (24 atoms, 54 k-points): 13 s on 4 vCPUs (AMD EPYC).", "Together these used 71 vCPU-minutes.", "Its runs, timed or not, include those on the perfect crystal, but not any shared ones behind its element's energy."]}}